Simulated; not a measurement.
{"formula": "NiO", "space_group": "Fm-3m", "property": "relaxed structure and ground state", "method": {"name": "PBEsol", "program": "VASP 6.6.1", "in_general": "The crystal is relaxed with density functional theory in VASP, a plane-wave PAW code, using PBEsol, a GGA functional, with spin. DFT starts from a learned potential's guess (PET-MAD or PET-OMat) where that lies near the starting structure, and from the starting structure too where the guess goes far. A few collinear magnetic orders are tried wherever a moment survives, and the relaxation keeps the starting symmetry unless such an order lowers it. All this is at 0 K, for perfectly ordered crystals, without zero-point energy, spin–orbit coupling, a Hubbard U or long-range dispersion forces. VASP gives the energies, forces and stresses, and our own optimiser moves the atoms and the cell, with the stress corrected for the finite cutoff."}, "structure": {"cell": {"a": 4.123}, "sites": [["Ni", "4a", 0, 0, 0], ["O", "4b", 0.5, 0.5, 0.5]], "relaxed_in": "PBEsol", "starting_structure": "a measured one from the Crystallography Open Database", "before_relaxation": {"space_group": "Fm-3m", "cell": {"a": 4.177}, "sites": [["Ni", "4a", 0, 0, 0], ["O", "4b", 0.5, 0.5, 0.5]]}}, "values": {"volume_Å3_per_atom": 8.76, "density_g_per_cm3": 7.08, "formation_energy_eV_per_atom": -0.647, "band_gap_eV": 0.73, "least_direct_gap_eV": 0.94, "magnetic_order": "antiferromagnetic", "net_spin_moment_μB_per_formula_unit": 0.0, "largest_atomic_spin_moment_μB": 1.29}, "measured": ["Measured at an unlisted temperature: a = 4.177 Å (Malingowski et al., Inorganic Chemistry, 2012; COD 4329325). The relaxed volume is 3.8% smaller."], "notes_on_the_results": {"notes": ["Relaxed NiO: space group Fm-3m, 2 atoms in the primitive cell, 8.76 Å³ per atom, 7.08 g/cm³", "Neighbours: Ni has 6 O at 2.06 Å [NiO₆ octahedron]. O has 6 Ni at 2.06 Å. The shortest Ni–Ni distance is 2.92 Å.", "Formation energy: −0.647 eV per atom, from ferromagnetic fcc Ni (space group Fm-3m) and O₂ molecules.", "Magnetism: antiferromagnetic, with no net moment. Spins are opposed in half of the Ni–Ni pairs at 2.92 Å and in all at 4.12 Å. The spins form alternating (111) layers, 2.4 Å apart. The pairs that O bridges at over 140° are Ni–O–Ni at 4.12 Å (180°), all opposed. The moments within atomic spheres, whose radii are about 0.4 of each atom's shortest bond and so grow with it, are Ni ±1.29 μB.", "This is the lowest state found from six collinear starts. On the structure relaxed from parallel spins, rougher runs with fewer k-points give the states these energies in meV per Ni, by the share of Ni–Ni pairs that are opposed: this order (half at 2.91 Å and all at 4.11 Å), −257; 1/3 at 2.91 Å and 1/3 at 4.11 Å, −72; 2/3 at 2.91 Å and 1/3 at 4.11 Å, −49; parallel (0.9 μB on Ni), 0. With each relaxed and with the full k-points, this state lies 263 meV per Ni below parallel spins. The list leaves out further states, from +19.7 up. In the list, the states at −72, −49 and 0 are metals.", "This order strains the crystal by up to 0.6%, which is averaged out in the structure above.", "Band gap (PBEsol): 0.73 eV, indirect. The least direct gap is 0.94 eV. That is in the zone of the magnetic cell, which is twice as large as the crystal's primitive cell and folds its bands."]}, "run_times": {"this_calculation": ["VASP, PBEsol single point, 10 runs: from 5 s (2 atoms, 9×9×9 k-mesh, light settings) to 43 s (8 atoms, 256 k-points, spin-polarised, light settings) on 16 vCPUs, summing to 3.6 min.", "The learned potential PET-OMat, finite-difference Hessian to precondition DFT's relaxation, 5 runs: from 5 s (2 atoms) to 11 s (4 atoms) on 4 vCPUs, summing to 38 s.", "VASP, PBEsol relaxation, 5 runs (spin-polarised): from 44 s (2 atoms, 14×14×14 k-mesh, 4 steps) to 63 s (4 atoms, 500 k-points, 3 steps) on 16 vCPUs (AMD EPYC), summing to 4.5 min.", "VASP, PBEsol single point with band energies (4 atoms, 500 k-points, bands at 347 k-points, spin-polarised): 65 s on 16 vCPUs (AMD EPYC).", "Together these used 2.5 vCPU-hours."]}}